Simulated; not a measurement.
{"title": "Electromigration: the electrons' wind on dissolved Nb as it jumps into a vacancy of W", "method": "Plane-wave PAW DFT, at 570 eV with a Fermi–Dirac smearing of 0.1 eV and no spin–orbit coupling, in a cell of 64 sites at the cold lattice. r²SCAN relaxed this named jump's ends, from shaken starts, and its path, by a nudged elastic band of five images, and searched its start and top for lower electronic states. Other routes through the crystal weren't searched here. On a spline through that band, and with no further relaxation, 9 images (half of them by symmetry) gave self-consistent Hamiltonians on 5×5×5 k-points, which the program projected on s, p and d orbitals on 2×2×2. The highest energy is that of a parabola through the top three. The wind is from our own script, and not from that program. It sets each Hamiltonian into the infinite crystal, solves for the scattered waves at the Fermi level (broadened by 0.06 eV) to all orders, fills them as a current would with one relaxation time for all, and sums their work on the atom and its yielding neighbours. Between images it interpolates the Hamiltonians by a cubic, and takes more points of that wherever the force peaks. PBEsol, RPBE and LAK take the same path, scaled to each one's own volume of the crystal, and start from the same spin state. This is a jump in the bulk, whereas atoms in a thin line mostly move along its boundaries and faces. LAK's energies aren't given.", "our tests": "From cells of 64 sites to ones of 108 or 125, r²SCAN's K changed by 1 to 11% for the own atoms of Al, Cu and Mo, by 9 µΩ·cm (over half of a value near zero) for Rh's, and by 40% for Ni in NiAl. From about 100 sites to twice as many, it changed by 7% for that jump and by 4% for one of Al in CuAl2. Twice as many images changed it by 2% or less for Mn in Cu and Nb in Al3Nb, by 3 and 12 µΩ·cm (17% and nearly all, of values near zero) for Ir in IrAl and Rh in RhSi, and by 6 to 48% for Co in Cu, Rh, Ir, W and Co2Si, whose electronic state seems to switch on the way. A band of 11 images changed it by at most 5% in five crooked jumps, and twice the broadening raised Mo's by 11%. On unrelaxed jumps in PBEsol, a rough second route through the program's own linear response gave the force at the top within about 15% in Cu and Al and 35% in Mo. The single relaxation time is untested, and matters most where electrons and holes nearly cancel.", "lab check": "This method missed its lab check. Against 14 firmly measured effective charges times resistivities, nearly all in noble or simple metals, the main method had the wrong sign in 1 (sodium, whose cold cell distorted), and erred by a factor of 1.7 on average, with a wrong sign counted as tenfold. Against 14 less certain ones it had the wrong sign in 4, and the factor was 3.3. In transition metals its sign was wrong in 3 of 4. Most measurements include the direct force, and laboratories differ severalfold. We found none for Ru, Mo, Rh, Ir, W or a compound.", "host": {"formula": "W", "structure": "bcc", "space group": "Im-3m (229)", "a, b and c in r²SCAN, Å": [3.169, 3.169, 3.169]}, "jump": {"sites": "from the W site to another", "length, Å": 2.74, "in units of a, b and c": [0.5, 0.5, 0.5]}, "result": {"about": "K is the current's work over the whole jump, divided by the jump's length, the charge e and the current density. It's negative where the atom is pushed along the electrons' flow, towards the anode, and K over the metal's resistivity is the wind's part of this jump's effective charge Z*. The field's direct force isn't in it. An element's measured Z* combines all the jumps that carry it through the crystal, and a solute's also has the flow of vacancies around it.", "the wind's coefficient K, in µΩ·cm, for a current along the jump": {"r²SCAN": 27, "PBEsol": 55, "RPBE": 43, "LAK": 12}, "K with the Fermi level 0.05 eV lower and higher, in r²SCAN": [19, 38], "direction": "The direction is uncertain, as a value lies within 20 µΩ·cm of zero or changes sign with the Fermi level. K's real sign may be the opposite, since this method often had the wrong sign against the few, uncertain measurements in transition metals.", "the size of its mean force at 10 MA/cm², in r²SCAN, eV/µm": 0.027, "the highest energy over the start, with no current, eV": {"r²SCAN": 1.56, "PBEsol": 1.47, "RPBE": 1.4}, "rates": {"about": "The common logarithm of (kT/h) exp(−E/kT), per second, for this jump once the vacancy is there, with the highest energy as E. The prefactor is assumed, so it may be a power of ten or two off. In our tests, larger cells changed such barriers by up to 7%, or by up to about 2.5 powers of ten at 105 °C.", "105 °C": {"r²SCAN": -7.9, "PBEsol": -6.7, "RPBE": -5.8}, "400 °C": {"r²SCAN": 1.5, "PBEsol": 2.1, "RPBE": 2.7}}}, "along the path, in r²SCAN": {"the atom's progress along the jump at each image, Å": [0.09, 0.38, 0.71, 1.04, 1.37, 1.7, 2.03, 2.36, 2.66], "energy at each image, eV": [0.0, 0.36, 1.14, 1.52, 1.51, 1.52, 1.14, 0.36, 0.0], "K in each stretch between images, µΩ·cm": [218, -94, -57, 70, 70, -57, -95, 212], "its nearest atoms in r²SCAN, Å": {"at the start": ["3 W at 2.74", "3 W at 2.78", "1 W at 2.85", "3 W at 3.12", "3 W at 3.22"], "at the top": ["3 W at 2.68", "3 W at 2.74"]}, "the whole defect's resistivity, µΩ·cm per at.%": {"by our script, with Ziman's formula, along the jump": {"at the start": 15.4, "at the middle image": 18.8}}}, "series": ["The electrons' wind on dissolved Nb in conductors for wiring", "The electrons' wind on atoms that jump 2.74 Å into a vacancy of W"], "structures, in r²SCAN": {"crystal": {"primitive vectors, Å": [[-1.5845, 1.5845, 1.5845], [1.5845, -1.5845, 1.5845], [1.5845, 1.5845, -1.5845]], "atoms, Å": ["W 0 0 0"], "supercell, in primitive vectors": [[4, 0, 0], [0, 4, 0], [0, 0, 4]]}, "the jump's two sites, Å": [[0.0, 0.0, 0.0], [1.5845, 1.5845, 1.5845]], "the atom and its nearest at the start, from its first site": ["Nb 0.05 0.051 0.05", "W 1.602 1.604 -1.582", "W -1.582 1.603 1.602", "W 1.603 -1.582 1.604", "W -1.582 -1.581 1.592", "W 1.591 -1.581 -1.581", "W -1.583 1.591 -1.582", "W -1.595 -1.595 -1.595", "W 0.007 0.008 3.17", "W 3.17 0.008 0.008", "W 0.004 3.172 0.005", "W -3.168 -0.001 0", "W 0 -3.167 0", "W -0.001 -0.001 -3.169", "W 0.02 3.149 3.148", "W 3.149 3.149 0.019", "W 3.152 0.018 3.151"], "the atom and its nearest at the top, from its first site": ["Nb 0.931 0.931 0.932", "W -0.034 -0.036 3.24", "W 3.24 -0.035 -0.034", "W -0.035 3.241 -0.037", "W -1.63 1.614 1.612", "W 1.614 1.614 -1.63", "W 1.615 -1.631 1.616", "W -0.007 3.144 3.143", "W 3.145 3.144 -0.008", "W 3.145 -0.005 3.144", "W 1.571 -1.538 -1.538", "W -1.539 -1.538 1.571", "W -1.539 1.57 -1.539", "W 3.149 3.15 3.148", "W 4.716 1.581 1.581", "W 1.581 4.715 1.58", "W 1.581 1.581 4.716", "W -0.002 -3.139 -0.001", "W -3.14 -0.002 -0.002", "W -0.002 -0.002 -3.139", "W -1.579 -1.58 -1.579"]}, "run_times": ["r²SCAN relaxation of the perfect crystal (1 atoms): 5 s on 8 vCPUs (AMD EPYC).", "r²SCAN relaxations and nudged elastic band in the DFT code (63 atoms): 8,326 s on 16 vCPUs (Intel Xeon 6975P-C).", "r²SCAN single points along a jump, with their models in local orbitals, in the DFT code (63 atoms): 1,063 s on 16 vCPUs (Intel Xeon 6975P-C).", "PBEsol stresses of the perfect crystal, for its volume, in the DFT code (1 atoms): 7 s on 8 vCPUs (AMD EPYC).", "PBEsol single points along a jump, with their models in local orbitals, in the DFT code (63 atoms): 749 s on 16 vCPUs (Intel Xeon 6975P-C).", "RPBE stresses of the perfect crystal, for its volume, in the DFT code (1 atoms): 7 s on 8 vCPUs (AMD EPYC).", "RPBE single points along a jump, with their models in local orbitals, in the DFT code (63 atoms): 1,564 s on 16 vCPUs (Intel Xeon Platinum 8488C).", "LAK stresses of the perfect crystal, for its volume, in the DFT code (1 atoms): 7 s on 8 vCPUs (AMD EPYC).", "LAK single points along a jump, with their models in local orbitals, in the DFT code (63 atoms): 675 s on 16 vCPUs (AMD EPYC).", "r²SCAN residual resistivity in the DFT code (63 atoms): 254 s on 16 vCPUs (Intel Xeon Platinum 8488C)."]}